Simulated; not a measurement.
{"formula": "W2O3(PO4)2", "space_group": "Pnma", "property": "point defect", "of": {"defect": "Fe on W's site", "site": ["W", "4c", 0.1975, 0.25, 0.597]}, "method": {"name": "r²SCAN supercell at one k-point, searched from several starting structures in PBEsol, corrected for its size, and set against HSE06's band edges", "program": "VASP 6.6.1, with our DFT code for the band edges and the permittivity, and pydefect 0.10.1 for the correction", "known_error": "Twenty-nine levels of Ti to Cu, nearly all in tetrahedral semiconductors, were 0.2 eV from measured ones on average, but both in gaps of over 3.5 eV were 0.8 too high; formation energies were 0.5 eV off for Schottky and Frenkel pairs, nearly all in halides, and a like calculation of neutral oxygen vacancies was 0.8 eV off."}, "notes": ["Where Fe has a partly filled d or f shell, its levels are less sure, since r²SCAN misplaces such a shell.", "Only the nearest neighbours are listed, so longer bonds may be left out.", "The remaining notes are on the crystal's structure and ground state.", "The gap in r²SCAN is typically 20 to 30% too narrow, by our tests."], "caution": "Some of these results are doubtful; see the notes after them.", "values": {"stable_charges": null, "transition_levels": null, "formation_energy_with_fermi_level_at_valence_band_top_eV": null, "formation_energy_with_fermi_level_in_mid_gap_eV": null}, "structure": {"cell": {"a": 15.841, "b": 6.256, "c": 8.019}, "sites": [["W", "4c", 0.0606, 0.25, 0.2356], ["W", "4c", 0.1975, 0.25, 0.597], ["P", "4c", 0.2449, 0.25, 0.003], ["P", "4c", 0.4153, 0.25, 0.5915], ["O", "4c", 0.1043, 0.25, 0.6985], ["O", "4c", 0.1525, 0.25, 0.0399], ["O", "4c", 0.157, 0.25, 0.376], ["O", "4c", 0.2617, 0.25, 0.8148], ["O", "4c", 0.3278, 0.25, 0.5176], ["O", "4c", 0.4813, 0.25, 0.453], ["O", "4c", 0.4881, 0.25, 0.1097], ["O", "8d", 0.0683, 0.5556, 0.206], ["O", "8d", 0.2095, 0.556, 0.5818]], "relaxed_in": "r²SCAN", "starting_structure": "a calculated one from the Materials Project"}, "ground_state": {"method": "r²SCAN", "program": "our DFT code", "energy_above_hull_meV_per_atom": 0, "magnetic_order": "none"}, "notes_on_the_results": {"notes": ["Charges from +2 to −4 were calculated, in a supercell of 120 atoms whose images lie 10.2 Å apart. There, at one mean-value k-point, away from Γ, VASP relaxed 36 defect structures with PBEsol, and then, with r²SCAN, the best at each charge that the defect held. A relaxation stops, often at its first step in the second functional, once it is predicted to gain under 4 meV more in the first or 8 meV in the second, and that gain is counted. One that runs out of steps may have up to 50 meV left. The size correction (after Kumagai and Oba) uses a static permittivity of 11.0 to 12.2 by axis. Of two sites it is on the one that is lowest at a charge of −4, by 0.18 eV in PBEsol. Its other charges were started only there, and on another site its levels may differ.", "The band edges are HSE06's, by our DFT code, 4.0 eV apart. Aligned by the mean electrostatic potential, HSE06's valence-band top lies 0.78 eV below r²SCAN's, and its conduction-band bottom 0.39 eV above r²SCAN's, whose gap is 2.79 eV with the supercell's settings. These values leave out spin–orbit coupling, which hardly changes the ground state's gap. Unless it is said below, a deep level stays put while those edges move, so its depth changes by that edge's shift.", "The defect's levels aren't settled, since at a charge of −4 a run didn't finish or didn't settle.", "The study goes on without counting those runs of the defect, so none of the numbers below is settled. That leaves no calculated state at a charge of −4, though one there may be stable. It may lie far lower, so any formation energy below may be far too high, and any charge beyond those that were calculated is a guess. As the Fermi level rises through the gap, the defect's charge goes from +2 to +1, then −1, then −2. (+2/+1) lies 1.43 eV above the valence-band top and 2.53 eV below the conduction-band bottom. (+1/−1) lies 1.85 eV above the valence-band top and 2.11 eV below the conduction-band bottom. It takes more than one electron at once (negative U), and there the charge 0 lies 0.52 eV higher. (−1/−2) lies 2.67 eV above the valence-band top and 1.29 eV below the conduction-band bottom.", "At a charge of −2, with four unpaired electrons and 82% of the atoms' spin on one Fe, it has 5 O at 1.62 to 2.03 Å, where W had 5 O at 1.69 to 2.02 Å. At a charge of −1, with three unpaired electrons and 68% of the atoms' spin on one Fe, it has 5 O at 1.64 to 1.92 Å, where W had 5 O at 1.69 to 2.02 Å. At a charge of +1, with five unpaired electrons and 74% of the atoms' spin on one Fe, it has 6 O at 1.86 to 2.25 Å, where W had 5 O at 1.69 to 2.02 Å, and lies 0.4 Å off the site, and 2 O atoms have moved 0.9 to 1.0 Å off their sites, and two O have formed a bond of 1.29 Å. At a charge of +2, with two unpaired electrons and 62% of the atoms' spin on one Fe, it has 5 O at 1.82 to 2.13 Å, where W had 5 O at 1.69 to 2.02 Å (of which 1 O is now 3.37 Å away), and lies 0.5 Å off the site, and one O atom has moved 1.8 Å away from the defect's site, and two O have formed a bond of 1.23 Å.", "Formation energy, not settled: 3.62 eV with the Fermi level in mid-gap (0.48 eV at the valence-band top and 0.35 eV at the conduction-band bottom), under the conditions of growth that favour the defect most, with chemical potentials, counted from the elements at 0 K, of −2.90 eV for Fe and −5.95 eV for W, in equilibrium with O₂ gas at 1000 K and 1 bar and solid FePO₄ from the Materials Project.", "At a charge of −2 the defect can capture a hole from the valence-band top, which frees 2.67 eV. Its luminescence isn't settled, since its levels aren't, so these numbers are only for information. The atoms then move, by 2.6 amu^½ Å in mass-weighted distance, and give 0.96 eV to phonons, so the emission peaks at 1.71 eV. Of that relaxation, 0.27 eV is the correction for the cell's size, mostly for the ions' polarisation beyond it. The motion and its forces are only those within the cell. By the forces that set off that motion, the phonons' mean energy is 95 meV, and so the Huang–Rhys factor is 10. That makes the band 0.71 eV wide at half its height in the cold, and 0.73 eV at 300 K. The two states' parabolas cross 0.76 eV up, which is the classical barrier to capture without light. Any error in HSE06's gap passes into these energies."]}, "run_times": {"this_property": ["Our DFT code, r²SCAN single point (60 atoms, 12 k-points): 30 s on 4 vCPUs (AMD EPYC).", "Our DFT code, HSE06 single point with band energies (60 atoms, 8 k-points, bands at 2 k-points): 3.2 min on 32 vCPUs (AMD EPYC).", "Our DFT code, r²SCAN single point with band energies (60 atoms, 30 k-points, bands at 4 k-points): 20 s on 16 vCPUs (AMD EPYC).", "Our DFT code, r²SCAN DFPT Γ-point phonons, permittivity and Born charges with their ground state (60 atoms, 12 k-points, further k-points of its own for the field's response): 6.3 min on 16 vCPUs (AMD EPYC).", "pydefect, finite-size charge corrections, 39 runs: 2 to 5 s each on 4 vCPUs, summing to 2.0 min.", "Its runs, timed or not, include those on the perfect crystal, and any on an element, but not those behind its hull of competing phases."]}}